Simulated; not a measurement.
{"formula": "SrSn2O3", "space_group": "Pcca", "property": "Seebeck coefficient against doping and temperature", "of": {"carriers": "electrons"}, "method": {"name": "Boltzmann equation at a constant relaxation time, on r²SCAN's bands with spin–orbit coupling and without rVV10", "program": "The DFT code and BoltzTraP2 26.3.1", "known_error": "In our only tests with gaps over 1 eV in r²SCAN, on three oxides and TiCoSb, whose gaps reach 2.2 eV, it fell short of all 14 measured coefficients, typically by a third. Our checks add no k-points between the lines that a note describes, so a value can occasionally be off by several times what they show, above all where many bands cross near an edge, as in a supercell."}, "notes": ["Each mass is that of one parabolic band with as many electrons and the same conductivity or Seebeck coefficient.", "While one sign of carrier conducts, the coefficient depends on how the relaxation time changes with energy, and not on its length. The second set of values has scattering in proportion to the density of states, which in doped crystals missed measurements by more, nearly always falling short, and sometimes had the wrong sign.", "The highest power factor is sought among the dopings of 10¹⁷ to 10²¹ per cm³ that give the coefficient the carriers' own sign, and leave the Fermi level within 0.5 eV of the gap.", "Doping only moves the Fermi level in the static crystal's bands, which is crude at 10²¹ per cm³. Phonon drag and polarons are left out, and whether the crystal can be so doped or so heated isn't calculated.", "The remaining notes are on the crystal's structure and ground state.", "The gap in r²SCAN+rVV10 is typically 20 to 30% too narrow, by our tests."], "caution": "Some of these results are doubtful; see the notes after them.", "values": {"net_doping_per_cm3": [1e+18, 1e+19, 1e+20, 1e+21], "seebeck_coefficient_microvolt_per_K": {"300 K": [-566, -369, -184, -47], "600 K": [-655, -457, -262, -87], "900 K": [-698, -500, -302, -114]}, "seebeck_coefficient_with_scattering_by_density_of_states_microvolt_per_K": {"300 K": [-513, -316, -136, -44], "600 K": [-614, -416, -226, -78], "900 K": [-668, -470, -276, -101]}, "seebeck_coefficient_by_axis_microvolt_per_K": {"a": {"300 K": [-571, -374, -189, -48], "600 K": [-660, -462, -267, -88], "900 K": [-702, -504, -306, -117]}, "b": {"300 K": [-527, -330, -136, 15], "600 K": [-585, -386, -188, 3], "900 K": [-616, -418, -218, null]}, "c": {"300 K": [null, null, -190, -51], "600 K": [-661, -463, -268, -90], "900 K": [-703, -504, -307, -116]}}, "conductivity_over_relaxation_time_1e18_per_ohm_m_s": {"300 K": [0.029, 0.29, 2.8, 24], "600 K": [0.027, 0.27, 2.6, 24], "900 K": [0.025, 0.25, 2.5, 23]}, "conductivity_over_relaxation_time_by_axis_1e18_per_ohm_m_s": {"a": {"300 K": [0.042, 0.42, 4.1, 39], "600 K": [0.04, 0.4, 4.0, 38], "900 K": [0.039, 0.39, 3.9, 37]}, "b": {"300 K": [0.01, 0.1, 0.86, 1.9], "600 K": [0.0061, 0.06, 0.53, 1.8], "900 K": [0.004, 0.04, 0.36, 1.5]}, "c": {"300 K": [null, null, 3.4, 33], "600 K": [0.034, 0.34, 3.3, 32], "900 K": [0.033, 0.33, 3.3, 31]}}, "fermi_level_above_the_conduction_band_bottom_eV": {"300 K": [-0.1, -0.04, 0.03, 0.19], "600 K": [-0.27, -0.15, -0.02, 0.18], "900 K": [-0.45, -0.27, -0.08, 0.17]}, "conductivity_mass_in_electron_masses": {"300 K": [0.98, 0.98, 1.0, 1.2], "600 K": [1.1, 1.1, 1.1, 1.2], "900 K": [1.1, 1.1, 1.1, 1.2]}, "seebeck_mass_in_electron_masses": {"300 K": [1.8, 1.8, 1.8, 1.6], "600 K": [1.7, 1.7, 1.7, 1.5], "900 K": [1.6, 1.6, 1.6, 1.4]}, "highest_power_factor_over_relaxation_time_1e10_W_per_m_K2_s": {"300 K": 10, "600 K": 23, "900 K": 34}, "doping_at_that_power_factor_per_cm3": {"300 K": 2e+20, "600 K": 4e+20, "900 K": 5e+20}, "seebeck_coefficient_at_that_power_factor_microvolt_per_K": {"300 K": -130, "600 K": -158, "900 K": -169}, "gap_of_these_bands_eV": 2.34}, "structure": {"cell": {"a": 5.686, "b": 9.64, "c": 9.831}, "sites": [["Sr", "4d", 0.25, 0, 0.1241], ["Sn", "8f", 0.1326, 0.2878, 0.4097], ["O", "4c", 0, 0.164, 0.25], ["O", "8f", 0.0722, 0.1637, 0.9511]], "relaxed_in": "r²SCAN+rVV10", "starting_structure": "a calculated one from the Open Quantum Materials Database"}, "ground_state": {"method": "r²SCAN+rVV10", "program": "dft", "energy_above_hull_meV_per_atom": 139, "magnetic_order": "none"}, "notes_on_the_results": {"notes": ["The bands have a gap of 2.34 eV, against a gap of 2.34 eV without spin–orbit coupling.", "Within 0.3 eV of their bottom, the conduction bands have minima at a point near k = (0.4, 0, 0) (2 valleys). Here k is in the reciprocal axes of the conventional cell. Valleys with a barrier of under 15 meV between them count as one. Where two bands cross, the interpolation can make the crossing look like a valley.", "The sums count the calculated bands' states within 1.2 eV of the band edges, with BoltzTraP2's limit on the Fermi function's argument (fd._FD_XMAX) set to 60. For the second set, our script finds the mean squared velocity at each energy in bins of 0.005 meV, on up to eight randomly shifted k-meshes.", "BoltzTraP2 interpolated the bands from 373 k-points that symmetry leaves distinct, and misses further points near the edges by about 3 meV. The crystal's lattice planes lie up to 9.8 Å apart, so each k-point near a band edge was put on a line of 12 across the zone, at right angles to those planes. As a check, the sums were repeated with lines of half as many, and with a Fourier series that is smoother from one line to the next, each time with other random shifts. That changes the given tables of Seebeck coefficients and conductivities by 5% or less, with a coefficient's size taken as at least 86 μV/K and at most 500. Any that it changes by over 5%, or doesn't give, is null, as is an axis's coefficient wherever its conductivity is. So is any mass or power factor that rests on one, or itself changes by over 10%, or whose best doping isn't settled.", "The values without an axis are for grains of all orientations side by side. It can conduct under 5% as well along b as it does at best, so the coefficient there is of little use."]}, "run_times": {"this_property": ["r²SCAN single point, 2 runs (24 atoms): 9 s (16 k-points) and 24 s (72 k-points) on 4 vCPUs (AMD EPYC 9R45).", "r²SCAN single point with band energies, 3 runs (24 atoms, 16 k-points): from 20 s (bands at 10 k-points) to 46 s (bands at 25 k-points) on 4 vCPUs (Intel Xeon Platinum 8488C), summing to 1.8 min.", "r²SCAN+SOC single point with band energies, 3 runs (24 atoms, 16 k-points): from 30 s (bands at 20 k-points) to 2.2 min (bands at 121 k-points) on 16 vCPUs (AMD EPYC), summing to 4.0 min.", "r²SCAN+SOC single point with band energies, 2 runs (24 atoms, 16 k-points): 2.0 min (bands at 105 k-points) and 3.0 min (bands at 104 k-points) on 16 vCPUs (Intel Xeon).", "BoltzTraP2, band interpolation and Boltzmann transport, 3 runs (24 atoms, 12 bands): from 8 s to 12 s (both of those: 373 irreducible k-points) on 4 vCPUs (AMD EPYC), summing to 29 s.", "BoltzTraP2, band interpolation and search for valleys (24 atoms, 12 bands, 170 irreducible k-points): 2 s on 4 vCPUs (AMD EPYC).", "Together these used 2.6 vCPU-hours."]}}